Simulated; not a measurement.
{"material": "amorphous Al₀.₆Mg₀.₄O₁.₃ on monolayer WS₂", "family": "amorphous insulators on monolayer channels", "design": {"channel": "WS2", "host": "Al", "guest": "Mg", "share": 0.4, "nitrogen": 0}, "what": "one cell of amorphous Al₀.₆Mg₀.₄O₁.₃", "formula": "Al34Mg23O74", "method": "Quenched from the melt with the learned potential PET-MAD, which also gave the vibrations, and relaxed with its cell in r²SCAN (our DFT code). The gap with vibrations is from one snapshot, so its difference from the gap at rest is noisy. A gap is at Γ. It passes over one filled level for every 20 anions, and up to as many empty ones that are spread over fewer than ten atoms. The optical permittivity is from r²SCAN in VASP.", "check_against_measurements": {"summary": "This method failed its check, against 20 barriers for holes by photoemission on MoS₂ and WS₂ of one or more layers. A change of insulator was 1.31 eV off (root mean square), where 0.5 was allowed and predicting no change gives 1.28. The values were 1.0 eV off, and the worst, one each of TiO₂ and ZnO, 2.5 eV. Three changes of channel on silica were 0.95 eV off, against 0.57. Six conduction edges by internal photoemission were from 0.4 eV too low to 1.4 eV too high. These figures are from before hydrogen was tethered to the anions in the melt. The channel's gap, which the barrier for electrons subtracts, is unchecked, as are the density, the permittivity and the bonds.", "properties": {}}, "caveats": ["By our own rule, a cell is partly crystallised if its cations' strongest Bragg peak is over half a perfect crystal's. Glassy ones have 0.15 to 0.4 of it, and some lie between.", "The hybrid's gaps of these glasses can miss those of real films by about 2 eV either way. Silica's is 9.9 eV against a measured 8.9 (Afanas'ev and Stesmans, 2000)."], "quench_ps": 14.7, "partly_crystallised": false, "density_g_cm3": 2.907, "optical_permittivity_zz": 2.689, "gap_ev": {"r2scan": 4.156, "hse06": 5.212, "dielectric_dependent_pbe0": 7.155, "dielectric_dependent_pbe0_with_vibrations": 6.918}, "cations": {"Al": {"anions_around": 4.235, "median_bond_angstrom": 1.786}, "Mg": {"anions_around": 4.783, "median_bond_angstrom": 2.053}}, "largest_force_left_ev_angstrom": 0.015, "structure_from_learned_potential": {"lattice_angstrom": [[11.509, 0.0, 0.0], [0.0, 11.509, 0.0], [0.0, 0.0, 11.509]], "sites_fractional": [["O", 0.2744, 0.7804, 0.1319], ["O", 0.6089, 0.4184, 0.2018], ["Al", 0.0289, 0.6749, 0.7301], ["O", 0.7769, 0.5373, 0.968], ["O", 0.0125, 0.303, 0.7625], ["Al", 0.0994, 0.9431, 0.5905], ["O", 0.398, 0.3493, 0.5375], ["Mg", 0.7127, 0.6296, 0.5008], ["O", 0.4962, 0.1879, 0.3865], ["Al", 0.0427, 0.3322, 0.5155], ["O", 0.2399, 0.6092, 0.5388], ["Al", 0.0189, 0.2509, 0.913], ["O", 0.4331, 0.9423, 0.5212], ["Al", 0.1692, 0.9032, 0.8345], ["O", 0.4383, 0.9745, 0.9654], ["Al", 0.9183, 0.0407, 0.7589], ["O", 0.0598, 0.4413, 0.4099], ["Mg", 0.2619, 0.2199, 0.5616], ["Al", 0.7788, 0.8836, 0.063], ["O", 0.2918, 0.962, 0.7669], ["Al", 0.3819, 0.2137, 0.055], ["Al", 0.2027, 0.4161, 0.031], ["Al", 0.8792, 0.6539, 0.9499], ["Al", 0.7818, 0.1328, 0.2777], ["O", 0.7374, 0.6329, 0.2079], ["O", 0.8185, 0.7678, 0.4082], ["Al", 0.4905, 0.7126, 0.7671], ["O", 0.1437, 0.7505, 0.8129], ["O", 0.8994, 0.3697, 0.561], ["Mg", 0.1019, 0.7953, 0.0808], ["Al", 0.3069, 0.6901, 0.256], ["O", 0.3857, 0.4155, 0.2882], ["O", 0.344, 0.3634, 0.0678], ["O", 0.7691, 0.4963, 0.3976], ["O", 0.5762, 0.8133, 0.3807], ["O", 0.5758, 0.8384, 0.8024], ["O", 0.9885, 0.8119, 0.2206], ["O", 0.4406, 0.6288, 0.2072], ["Al", 0.8592, 0.7276, 0.2631], ["Al", 0.8807, 0.7998, 0.5437], ["Mg", 0.4124, 0.0687, 0.8257], ["Mg", 0.1001, 0.6205, 0.4378], ["O", 0.5045, 0.1891, 0.1433], ["Mg", 0.4917, 0.2595, 0.645], ["Mg", 0.6465, 0.2769, 0.1221], ["Mg", 0.4146, 0.4274, 0.8961], ["Al", 0.3974, 0.3074, 0.3909], ["O", 0.7883, 0.965, 0.7479], ["O", 0.7737, 0.389, 0.7705], ["O", 0.8978, 0.691, 0.8017], ["O", 0.0256, 0.1975, 0.4512], ["O", 0.7406, 0.766, 0.6102], ["O", 0.5459, 0.7686, 0.0417], ["Mg", 0.6319, 0.6273, 0.9752], ["Al", 0.963, 0.9595, 0.2204], ["Mg", 0.344, 0.9398, 0.0986], ["O", 0.1471, 0.9398, 0.9868], ["O", 0.4361, 0.2233, 0.9123], ["O", 0.9199, 0.1325, 0.8767], ["O", 0.6872, 0.2849, 0.9603], ["Mg", 0.7204, 0.9071, 0.3603], ["O", 0.7639, 0.2165, 0.4029], ["Mg", 0.3034, 0.4716, 0.6029], ["O", 0.7503, 0.842, 0.2052], ["Mg", 0.7521, 0.7973, 0.7829], ["Al", 0.3166, 0.7383, 0.5419], ["Mg", 0.8964, 0.0986, 0.4869], ["O", 0.2343, 0.5606, 0.99], ["Mg", 0.2073, 0.4169, 0.2982], ["Mg", 0.8115, 0.1056, 0.0032], ["O", 0.165, 0.3529, 0.6119], ["O", 0.8995, 0.9771, 0.0817], ["Al", 0.5634, 0.895, 0.9498], ["O", 0.8535, 0.1507, 0.6557], ["O", 0.1921, 0.5965, 0.2831], ["O", 0.2531, 0.253, 0.3829], ["O", 0.0952, 0.5442, 0.771], ["O", 0.9602, 0.6147, 0.3137], ["O", 0.9986, 0.6614, 0.0414], ["O", 0.8721, 0.0217, 0.3279], ["O", 0.3691, 0.6862, 0.8539], ["Mg", 0.15, 0.1187, 0.3682], ["O", 0.1926, 0.0574, 0.5353], ["Al", 0.9185, 0.4763, 0.3584], ["Al", 0.504, 0.096, 0.26], ["Al", 0.7928, 0.3953, 0.9248], ["Al", 0.7352, 0.4882, 0.2436], ["O", 0.3349, 0.7697, 0.3862], ["O", 0.7735, 0.7663, 0.9662], ["O", 0.6006, 0.6061, 0.8005], ["O", 0.9235, 0.3527, 0.976], ["O", 0.4528, 0.7285, 0.6186], ["Al", 0.1369, 0.0691, 0.0807], ["Al", 0.2315, 0.6108, 0.8414], ["O", 0.1108, 0.409, 0.1531], ["Al", 0.6424, 0.4768, 0.7303], ["O", 0.6519, 0.4954, 0.5846], ["O", 0.798, 0.2001, 0.1479], ["Al", 0.7044, 0.0816, 0.6729], ["O", 0.2206, 0.8503, 0.5855], ["O", 0.8706, 0.4141, 0.2268], ["O", 0.0516, 0.1861, 0.0508], ["Al", 0.8786, 0.303, 0.6954], ["Mg", 0.5967, 0.7381, 0.2104], ["O", 0.6761, 0.0099, 0.5326], ["O", 0.4968, 0.5215, 0.0167], ["Al", 0.1421, 0.3975, 0.7652], ["O", 0.1594, 0.3333, 0.9087], ["O", 0.4199, 0.9708, 0.259], ["Mg", 0.3906, 0.6723, 0.0283], ["O", 0.6827, 0.9827, 0.9986], ["O", 0.5401, 0.3681, 0.7773], ["O", 0.3765, 0.1353, 0.6578], ["Mg", 0.9614, 0.3091, 0.1337], ["O", 0.2829, 0.1073, 0.0926], ["Al", 0.633, 0.1416, 0.454], ["Mg", 0.0565, 0.5725, 0.1728], ["O", 0.099, 0.0304, 0.2272], ["Mg", 0.5821, 0.853, 0.5737], ["O", 0.5969, 0.121, 0.7775], ["Al", 0.4633, 0.4752, 0.1659], ["O", 0.2952, 0.4698, 0.7744], ["O", 0.6427, 0.2263, 0.5828], ["Al", 0.4391, 0.8811, 0.3815], ["Al", 0.3193, 0.9922, 0.6144], ["O", 0.9558, 0.9376, 0.5378], ["O", 0.0555, 0.9684, 0.7412], ["O", 0.6468, 0.0584, 0.3028], ["Mg", 0.7311, 0.3644, 0.5049], ["O", 0.9982, 0.7043, 0.5802], ["Al", 0.5795, 0.2438, 0.8628]]}, "structure_after_r2scan": {"lattice_angstrom": [[11.384, -0.079, -0.116], [-0.079, 11.474, -0.113], [-0.116, -0.113, 11.636]], "sites_fractional": [["O", 0.2731, 0.7805, 0.1327], ["O", 0.6058, 0.4147, 0.1982], ["Al", 0.0267, 0.673, 0.7307], ["O", 0.7774, 0.538, 0.9662], ["O", 0.0139, 0.3008, 0.7652], ["Al", 0.0983, 0.9411, 0.5915], ["O", 0.3985, 0.3503, 0.5385], ["Mg", 0.7112, 0.6254, 0.5014], ["O", 0.4965, 0.1903, 0.385], ["Al", 0.0407, 0.3332, 0.5146], ["O", 0.24, 0.6071, 0.5357], ["Al", 0.0215, 0.2508, 0.9138], ["O", 0.4332, 0.9447, 0.5209], ["Al", 0.1711, 0.9034, 0.8347], ["O", 0.4366, 0.9771, 0.9656], ["Al", 0.9188, 0.0396, 0.7578], ["O", 0.0572, 0.44, 0.4094], ["Mg", 0.2609, 0.2204, 0.5617], ["Al", 0.7783, 0.8812, 0.0659], ["O", 0.2922, 0.9623, 0.7644], ["Al", 0.3844, 0.2143, 0.0542], ["Al", 0.2051, 0.4176, 0.0326], ["Al", 0.8795, 0.655, 0.9479], ["Al", 0.7832, 0.1327, 0.2791], ["O", 0.7337, 0.6325, 0.2095], ["O", 0.8151, 0.7665, 0.4097], ["Al", 0.4899, 0.7138, 0.7663], ["O", 0.1444, 0.7502, 0.8129], ["O", 0.8996, 0.3704, 0.5651], ["Mg", 0.1005, 0.7978, 0.082], ["Al", 0.3054, 0.6907, 0.2544], ["O", 0.3867, 0.4166, 0.2909], ["O", 0.3478, 0.3651, 0.0728], ["O", 0.7675, 0.4936, 0.3962], ["O", 0.5733, 0.816, 0.3788], ["O", 0.5747, 0.8395, 0.8079], ["O", 0.9897, 0.8099, 0.2254], ["O", 0.4373, 0.6271, 0.205], ["Al", 0.8574, 0.7278, 0.2666], ["Al", 0.8773, 0.7989, 0.5457], ["Mg", 0.4156, 0.0685, 0.825], ["Mg", 0.0992, 0.6225, 0.4363], ["O", 0.508, 0.1865, 0.1416], ["Mg", 0.4936, 0.2603, 0.6436], ["Mg", 0.6514, 0.274, 0.1199], ["Mg", 0.4166, 0.428, 0.8937], ["Al", 0.3969, 0.3095, 0.3922], ["O", 0.786, 0.9644, 0.7446], ["O", 0.7755, 0.3893, 0.7715], ["O", 0.8961, 0.6915, 0.8019], ["O", 0.0233, 0.1973, 0.4506], ["O", 0.7368, 0.7646, 0.6094], ["O", 0.5447, 0.7714, 0.0445], ["Mg", 0.6321, 0.629, 0.9756], ["Al", 0.964, 0.9574, 0.2228], ["Mg", 0.3418, 0.9406, 0.0962], ["O", 0.1497, 0.94, 0.9861], ["O", 0.4376, 0.2263, 0.9134], ["O", 0.9224, 0.1293, 0.8773], ["O", 0.6889, 0.2876, 0.9608], ["Mg", 0.7209, 0.9081, 0.361], ["O", 0.7647, 0.2176, 0.4033], ["Mg", 0.3028, 0.4723, 0.604], ["O", 0.7514, 0.8427, 0.2068], ["Mg", 0.7492, 0.7972, 0.7831], ["Al", 0.3167, 0.7383, 0.5388], ["Mg", 0.8948, 0.0972, 0.4892], ["O", 0.2384, 0.5601, 0.9883], ["Mg", 0.2072, 0.419, 0.2991], ["Mg", 0.8205, 0.1002, 0.0053], ["O", 0.1634, 0.3529, 0.6128], ["O", 0.9056, 0.9709, 0.0823], ["Al", 0.5613, 0.8961, 0.9528], ["O", 0.8553, 0.15, 0.657], ["O", 0.1899, 0.5972, 0.2834], ["O", 0.251, 0.2536, 0.3837], ["O", 0.0935, 0.5426, 0.7712], ["O", 0.9587, 0.615, 0.3151], ["O", 0.0001, 0.6613, 0.0405], ["O", 0.874, 0.0219, 0.3281], ["O", 0.3706, 0.6867, 0.8539], ["Mg", 0.1472, 0.1177, 0.3698], ["O", 0.19, 0.0563, 0.536], ["Al", 0.917, 0.4761, 0.3554], ["Al", 0.5027, 0.0979, 0.2583], ["Al", 0.7953, 0.3958, 0.9246], ["Al", 0.7311, 0.4882, 0.2428], ["O", 0.3332, 0.7704, 0.3856], ["O", 0.7728, 0.7653, 0.9667], ["O", 0.6015, 0.6082, 0.799], ["O", 0.9271, 0.3535, 0.976], ["O", 0.4532, 0.7295, 0.6182], ["Al", 0.1355, 0.0697, 0.0812], ["Al", 0.2314, 0.6109, 0.842], ["O", 0.1121, 0.4114, 0.1514], ["Al", 0.6445, 0.478, 0.7304], ["O", 0.653, 0.4929, 0.5857], ["O", 0.8023, 0.1956, 0.1496], ["Al", 0.7043, 0.0824, 0.6711], ["O", 0.2199, 0.8493, 0.5818], ["O", 0.8677, 0.4161, 0.2225], ["O", 0.0512, 0.1869, 0.0515], ["Al", 0.8794, 0.3035, 0.6961], ["Mg", 0.5933, 0.7381, 0.2113], ["O", 0.6802, 0.0102, 0.5283], ["O", 0.4982, 0.5224, 0.0166], ["Al", 0.1437, 0.3961, 0.7661], ["O", 0.1645, 0.3325, 0.9094], ["O", 0.4159, 0.9726, 0.2592], ["Mg", 0.3906, 0.6702, 0.0288], ["O", 0.6848, 0.9822, 0.0022], ["O", 0.5414, 0.3689, 0.7772], ["O", 0.3758, 0.1373, 0.6588], ["Mg", 0.9616, 0.3095, 0.1328], ["O", 0.283, 0.1103, 0.0927], ["Al", 0.6334, 0.1411, 0.4525], ["Mg", 0.0528, 0.5741, 0.1731], ["O", 0.1013, 0.0305, 0.2258], ["Mg", 0.5822, 0.8511, 0.5668], ["O", 0.5976, 0.1226, 0.7753], ["Al", 0.4599, 0.4716, 0.1633], ["O", 0.2958, 0.4698, 0.7739], ["O", 0.6447, 0.2244, 0.5827], ["Al", 0.4362, 0.8852, 0.3805], ["Al", 0.3192, 0.9929, 0.6138], ["O", 0.9529, 0.9369, 0.5386], ["O", 0.0561, 0.9668, 0.741], ["O", 0.6459, 0.058, 0.3026], ["Mg", 0.7317, 0.3639, 0.5046], ["O", 0.9945, 0.7032, 0.5828], ["Al", 0.5808, 0.2458, 0.8614]]}, "run_times": ["r²SCAN and HSE06 on the channel in our DFT code, 2 runs (3 to 12 atoms): 22 to 28 s each on 16 vCPUs (AMD EPYC, Intel Xeon).", "melt, quench and vibrations of the glass with PET-MAD, 6 runs (131 atoms): 1,795 to 3,274 s each on 4 vCPUs (AMD EPYC, Intel Xeon).", "r²SCAN relaxation of the glass in our DFT code, 6 runs (131 atoms): 74 to 202 s each on 16 vCPUs (AMD EPYC, Intel Xeon).", "levels of the glass in our DFT code, once with HSE06 and twice with dielectric-dependent PBE0, 6 runs (131 atoms): 227 to 406 s each on 16 vCPUs (AMD EPYC).", "melt and quench of the film with PET-MAD, 16 runs (150 atoms): 1,201 to 4,047 s each on 4 vCPUs (AMD EPYC, Intel Xeon).", "relaxation of the sheet on the film with PET-MAD and D3, 16 runs (186 atoms): 597 to 1,230 s each on 4 vCPUs (AMD EPYC).", "r²SCAN+rVV10 relaxation of the stack in our DFT code, 16 runs (186 atoms): 49 to 216 s each on 16 vCPUs (AMD EPYC, Intel Xeon)."]}